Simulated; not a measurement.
{"formula": "Sr4Al6MoO16", "space_group": "I-4m2", "property": "infrared spectrum", "method": {"name": "r²SCAN, from the harmonic vibrations at Γ and the Born charges", "program": "dft", "known_error": "In our tests of r²SCAN on 200 measured infrared and Raman lines of 41 crystals, half of the frequencies were within 1.6% and nine in ten within 7%, soft ones worst, but no intensity was compared with a measurement."}, "notes": ["By symmetry, the optical modes are 10A1 + 6B1, seen in Raman spectra alone; 14B2 + 20E, seen in both Raman and infrared spectra; and 8A2, seen in neither.", "Only a few kinds of bond are examined in naming a mode's motion, so it may also stretch others.", "The lines are at their harmonic, transverse frequencies, and a negative one is imaginary. Stability away from Γ wasn't calculated. Intensities are areas, averaged over directions and for a mole of the formula as it's written. A relative one has the largest as 100, and is null where symmetry forbids the line. Brackets give the direction of the field that is absorbed. Only the main shares of the kinetic energy are given.", "The remaining notes are on the crystal's structure and ground state.", "In a wide-gap oxide of Ti, V, Nb, Ta, Mo or W, the gap in r²SCAN is typically 0 to 15% below the measured edge of absorption, by our tests."], "caution": "Some of these results are doubtful; see the notes after them.", "values": {"infrared_active_lines": 34, "strongest_line_cm-1": null, "as_calculated_for_the_unstable_structure": {"strongest_line_cm-1": 890, "its_intensity_km_per_mol": 4457, "total_intensity_km_per_mol": 15516, "highest_polar_longitudinal_frequency_cm-1": 986, "lines": [{"frequency_cm-1": -43, "symmetry": "A2", "relative_intensity": null, "raman_active": false, "kinetic_energy": "O 53%, Sr 47%"}, {"frequency_cm-1": 51, "symmetry": "E (⊥ c)", "relative_intensity": 5, "raman_active": true, "kinetic_energy": "O 56%, Sr 26%, Mo 18%"}, {"frequency_cm-1": 63, "symmetry": "A2", "relative_intensity": null, "raman_active": false, "kinetic_energy": "O 62%, Sr 37%"}, {"frequency_cm-1": 73, "symmetry": "B2 (∥ c)", "relative_intensity": 2, "raman_active": true, "kinetic_energy": "Sr 89%"}, {"frequency_cm-1": 75, "symmetry": "E (⊥ c)", "relative_intensity": 0, "raman_active": true, "kinetic_energy": "Sr 42%, Mo 23%, O 23%"}, {"frequency_cm-1": 86, "symmetry": "E (⊥ c)", "relative_intensity": 0, "raman_active": true, "kinetic_energy": "O 61%, Sr 32%"}, {"frequency_cm-1": 90, "symmetry": "B2 (∥ c)", "relative_intensity": 0, "raman_active": true, "kinetic_energy": "Mo 46%, O 36%"}, {"frequency_cm-1": 113, "symmetry": "A2", "relative_intensity": null, "raman_active": false, "kinetic_energy": "O 55%, Sr 36%"}, {"frequency_cm-1": 124, "symmetry": "A2", "relative_intensity": null, "raman_active": false, "kinetic_energy": "Sr 70%, O 30%"}, {"frequency_cm-1": 127, "symmetry": "E (⊥ c)", "relative_intensity": 5, "raman_active": true, "kinetic_energy": "O 64%, Al 21%"}, {"frequency_cm-1": 130, "symmetry": "B1", "relative_intensity": null, "raman_active": true, "kinetic_energy": "Sr 67%, O 29%"}, {"frequency_cm-1": 135, "symmetry": "B1", "relative_intensity": null, "raman_active": true, "kinetic_energy": "O 60%, Sr 33%"}, {"frequency_cm-1": 144, "symmetry": "E (⊥ c)", "relative_intensity": 0, "raman_active": true, "kinetic_energy": "Sr 85%"}, {"frequency_cm-1": 151, "symmetry": "A1", "relative_intensity": null, "raman_active": true, "kinetic_energy": "Sr 91%"}, {"frequency_cm-1": 155, "symmetry": "B2 (∥ c)", "relative_intensity": 9, "raman_active": true, "kinetic_energy": "Sr 58%, O 25%, Al 17%"}, {"frequency_cm-1": 156, "symmetry": "E (⊥ c)", "relative_intensity": 0, "raman_active": true, "kinetic_energy": "O 84%"}, {"frequency_cm-1": 163, "symmetry": "A2", "relative_intensity": null, "raman_active": false, "kinetic_energy": "O 75%, Al 15%"}, {"frequency_cm-1": 173, "symmetry": "E (⊥ c)", "relative_intensity": 13, "raman_active": true, "kinetic_energy": "Sr 42%, O 39%, Al 19%"}, {"frequency_cm-1": 186, "symmetry": "B2 (∥ c)", "relative_intensity": 0, "raman_active": true, "kinetic_energy": "Al 77%, O 23%"}, {"frequency_cm-1": 231, "symmetry": "E (⊥ c)", "relative_intensity": 0, "raman_active": true, "kinetic_energy": "O 79%"}, {"frequency_cm-1": 243, "symmetry": "A1", "relative_intensity": null, "raman_active": true, "kinetic_energy": "O 80%"}, {"frequency_cm-1": 298, "symmetry": "E (⊥ c)", "relative_intensity": 0, "raman_active": true, "kinetic_energy": "O 99%"}, {"frequency_cm-1": 302, "symmetry": "B2 (∥ c)", "relative_intensity": 0, "raman_active": true, "kinetic_energy": "O 97%"}, {"frequency_cm-1": 307, "symmetry": "B1", "relative_intensity": null, "raman_active": true, "kinetic_energy": "O 100%"}, {"frequency_cm-1": 307, "symmetry": "A1", "relative_intensity": null, "raman_active": true, "kinetic_energy": "O 100%"}, {"frequency_cm-1": 325, "symmetry": "E (⊥ c)", "relative_intensity": 2, "raman_active": true, "kinetic_energy": "O 81%, Mo 19%"}, {"frequency_cm-1": 326, "symmetry": "B2 (∥ c)", "relative_intensity": 1, "raman_active": true, "kinetic_energy": "O 82%, Mo 18%"}, {"frequency_cm-1": 339, "symmetry": "B1", "relative_intensity": null, "raman_active": true, "kinetic_energy": "O 100%"}, {"frequency_cm-1": 342, "symmetry": "A2", "relative_intensity": null, "raman_active": false, "kinetic_energy": "O 99%"}, {"frequency_cm-1": 374, "symmetry": "E (⊥ c)", "relative_intensity": 38, "raman_active": true, "kinetic_energy": "O 59%, Al 40%"}, {"frequency_cm-1": 375, "symmetry": "A1", "relative_intensity": null, "raman_active": true, "kinetic_energy": "O 100%"}, {"frequency_cm-1": 378, "symmetry": "B2 (∥ c)", "relative_intensity": 24, "raman_active": true, "kinetic_energy": "O 57%, Al 43%"}, {"frequency_cm-1": 379, "symmetry": "E (⊥ c)", "relative_intensity": 0, "raman_active": true, "kinetic_energy": "Al 50%, O 50%"}, {"frequency_cm-1": 381, "symmetry": "A2", "relative_intensity": null, "raman_active": false, "kinetic_energy": "O 51%, Al 49%"}, {"frequency_cm-1": 384, "symmetry": "B1", "relative_intensity": null, "raman_active": true, "kinetic_energy": "O 92%"}, {"frequency_cm-1": 387, "symmetry": "E (⊥ c)", "relative_intensity": 10, "raman_active": true, "kinetic_energy": "O 88%"}, {"frequency_cm-1": 405, "symmetry": "A1", "relative_intensity": null, "raman_active": true, "kinetic_energy": "O 96%"}, {"frequency_cm-1": 408, "symmetry": "B2 (∥ c)", "relative_intensity": 0, "raman_active": true, "kinetic_energy": "O 96%"}, {"frequency_cm-1": 479, "symmetry": "A1", "relative_intensity": null, "raman_active": true, "kinetic_energy": "Al 87%"}, {"frequency_cm-1": 483, "symmetry": "B2 (∥ c)", "relative_intensity": 0, "raman_active": true, "kinetic_energy": "Al 87%"}, {"frequency_cm-1": 511, "symmetry": "E (⊥ c)", "relative_intensity": 0, "raman_active": true, "kinetic_energy": "Al 65%, O 35%"}, {"frequency_cm-1": 515, "symmetry": "A1", "relative_intensity": null, "raman_active": true, "kinetic_energy": "Al 64%, O 36%"}, {"frequency_cm-1": 608, "symmetry": "E (⊥ c)", "relative_intensity": 24, "raman_active": true, "kinetic_energy": "Al 83%, O 16%"}, {"frequency_cm-1": 620, "symmetry": "B2 (∥ c)", "relative_intensity": 10, "raman_active": true, "kinetic_energy": "Al 84%, O 15%", "motion": "stretches Al–O"}, {"frequency_cm-1": 676, "symmetry": "B1", "relative_intensity": null, "raman_active": true, "kinetic_energy": "Al 81%, O 19%", "motion": "stretches Al–O"}, {"frequency_cm-1": 678, "symmetry": "E (⊥ c)", "relative_intensity": 0, "raman_active": true, "kinetic_energy": "Al 81%, O 19%", "motion": "stretches Al–O"}, {"frequency_cm-1": 826, "symmetry": "B2 (∥ c)", "relative_intensity": 18, "raman_active": true, "kinetic_energy": "O 79%, Mo 21%", "motion": "stretches Mo–O"}, {"frequency_cm-1": 836, "symmetry": "E (⊥ c)", "relative_intensity": 28, "raman_active": true, "kinetic_energy": "O 78%, Mo 20%", "motion": "stretches Mo–O"}, {"frequency_cm-1": 845, "symmetry": "B2 (∥ c)", "relative_intensity": 5, "raman_active": true, "kinetic_energy": "O 77%, Al 23%", "motion": "stretches Al–O"}, {"frequency_cm-1": 890, "symmetry": "E (⊥ c)", "relative_intensity": 100, "raman_active": true, "kinetic_energy": "O 75%, Al 25%", "motion": "stretches Al–O"}, {"frequency_cm-1": 898, "symmetry": "A1", "relative_intensity": null, "raman_active": true, "kinetic_energy": "O 100%", "motion": "stretches Mo–O"}, {"frequency_cm-1": 903, "symmetry": "B2 (∥ c)", "relative_intensity": 42, "raman_active": true, "kinetic_energy": "O 77%, Al 23%", "motion": "stretches Al–O"}, {"frequency_cm-1": 926, "symmetry": "A2", "relative_intensity": null, "raman_active": false, "kinetic_energy": "O 75%, Al 25%", "motion": "stretches Al–O"}, {"frequency_cm-1": 933, "symmetry": "E (⊥ c)", "relative_intensity": 3, "raman_active": true, "kinetic_energy": "O 75%, Al 25%", "motion": "stretches Al–O"}, {"frequency_cm-1": 945, "symmetry": "A1", "relative_intensity": null, "raman_active": true, "kinetic_energy": "O 89%", "motion": "stretches Al–O"}, {"frequency_cm-1": 955, "symmetry": "B2 (∥ c)", "relative_intensity": 5, "raman_active": true, "kinetic_energy": "O 88%", "motion": "stretches Al–O"}, {"frequency_cm-1": 978, "symmetry": "E (⊥ c)", "relative_intensity": 0, "raman_active": true, "kinetic_energy": "O 80%, Al 20%", "motion": "stretches Al–O"}, {"frequency_cm-1": 984, "symmetry": "A1", "relative_intensity": null, "raman_active": true, "kinetic_energy": "O 81%, Al 19%", "motion": "stretches Al–O"}]}}, "structure": {"cell": {"a": 9.409, "c": 9.595}, "sites": [["Sr", "8g", 0.2416, 0.2416, 0], ["Al", "2a", 0, 0, 0], ["Al", "2b", 0, 0, 0.5], ["Al", "8i", 0.2481, 0, 0.254], ["Mo", "2c", 0, 0.5, 0.25], ["O", "8h", 0.3388, 0.8388, 0.25], ["O", "8i", 0.1536, 0, 0.0988], ["O", "8i", 0.1641, 0, 0.4155], ["O", "8i", 0.347, 0, 0.858]], "relaxed_in": "r²SCAN", "starting_structure": "a calculated one from the Materials Project"}, "ground_state": {"method": "r²SCAN", "program": "dft", "energy_above_hull_meV_per_atom": 9, "magnetic_order": "none"}, "notes_on_the_results": {"notes": ["No line or strength counts as a value, since the structure is unstable.", "The Born charges, as means over directions and each element's atoms, are 2.47 for Sr, 2.49 for Al, 3.41 for Mo and −1.76 for O. A line's dipole needn't follow from the mean Born charges, since their principal values run from −2.95 to −0.64 for O.", "An imaginary frequency means that in r²SCAN the crystal would distort along that vibration. Moving the atoms along the vibration at 43i cm⁻¹ would lower the space group to I-4."]}, "run_times": {"this_property": ["r²SCAN DFPT Γ-point phonons, permittivity and Born charges with their ground state (27 atoms, 3×3×3 k-mesh, further k-points of its own for the field's response): 11 min on 4 vCPUs (AMD EPYC 7R32)."]}}